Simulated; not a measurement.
{"formula": "WB", "space_group": "Cmcm", "property": "thermal expansion", "method": {"name": "the quasi-harmonic approximation to first order (Grüneisen's relation), by finite displacements in r²SCAN", "program": "The DFT code for the forces and stresses, with our own scripts for the phonons and their sums", "known_error": "In our test of r²SCAN on 24 metals, mostly elements, the mean coefficient near 300 K was typically 10% from the measured one, and nine in ten were within 27%, while along an axis r²SCAN and PBEsol differed by up to 7 × 10⁻⁶/K in seven metals, and by 17 in a layered one."}, "notes": ["The phonons are frozen waves at 12 special wavevectors, in supercells of up to 16 atoms, with the crystal pulled and pushed by up to 0.8%.", "The modes and the stiffness are kept as at 0 K, so above 300 K a real crystal's coefficient usually rises further than these do.", "The full quasi-harmonic approximation, which lets the crystal soften as it swells and here, as a simplification, takes each frequency as a straight line in the strain, is no surer than the first order.", "In our test, a finer set of wavevectors typically moved the Grüneisen parameter of a group of modes by under 0.1, but by up to 0.4, and its mean frequency by up to 6%.", "The listed modes are at the volume of 0 K, and their Grüneisen parameters are for pressure from all sides. A single mode's is less sure than a group's, above all at a low frequency.", "In a metal the axes are much less sure than their mean.", "Left out are defects, melting and other changes of phase, and any anharmonicity beyond the modes' shift with strain.", "A mean coefficient is over the directions, and at one temperature unless a range is named. The bulk moduli are Reuss's bound. Those at 0 and 300 K are the static lattice's at those temperatures' volumes, so they have only the softening that comes from swelling. The modes are grouped by frequency, and their Grüneisen parameters are weighted by heat capacity. Those, the thermal pressures and any compliances are at the volume of 0 K with zero-point motion, and the mean coefficient is the thermal pressure over three times the modulus there.", "Wavevectors q are in the reciprocal axes of the conventional cell.", "The values leave out spin–orbit coupling.", "The remaining notes are on the crystal's structure and ground state.", "A real form can lie above another if it is made at high pressure or temperature. DFT can also misrank two forms, as r²SCAN puts rutile above anatase, and hcp Co above bcc."], "values": {"mean_linear_expansion_at_300_K_1e-6_per_K": 5.6, "expansion_by_axis_at_300_K_1e-6_per_K": {"a": 7.5, "b": 4.5, "c": 4.7}, "thermal_pressure_by_axis_at_300_K_MPa_per_K": {"a": 6.5, "b": 5.7, "c": 5.5}, "compliances_at_0_K_per_TPa": {"S11": 2.32, "S22": 2.54, "S33": 2.3, "S12": -0.83, "S13": -0.51, "S23": -0.82}, "mean_linear_expansion_by_temperature_1e-6_per_K": {"100 K": 2.8, "200 K": 4.5, "300 K": 5.6, "400 K": 6.2, "500 K": 6.5, "700 K": 6.9, "1000 K": 7.1, "1300 K": 7.2}, "mean_linear_expansion_from_300_to_1000_K_1e-6_per_K": 6.7, "fully_quasi_harmonic_expansion_at_300_K_1e-6_per_K": 5.7, "mean_gruneisen_parameter_at_300_K": 1.94, "mean_frequency_by_half_of_the_modes_cm-1": {"lower": 149, "upper": 574}, "gruneisen_parameter_by_half_of_the_modes": {"lower": 2.1, "upper": 1.7}, "part_of_mean_expansion_by_half_of_the_modes_1e-6_per_K": {"lower": 3.8, "upper": 1.8}, "thermal_pressure_at_300_K_MPa_per_K": 5.9, "zero_point_swelling_percent_of_volume": 0.52, "volume_at_300_K_Å3_per_atom": 10.43, "density_at_300_K_g_per_cm3": 15.49, "static_bulk_modulus_GPa": 358, "bulk_modulus_at_0_K_GPa": 352, "bulk_modulus_at_300_K_GPa": 348, "heat_capacity_at_constant_pressure_at_300_K_J_per_K_mol_atoms": 19.3, "specific_heat_at_300_K_J_per_g_K": 0.198, "electrons_part_of_heat_capacity_J_per_K_mol_atoms": 0.3, "calculated_wavevectors": [{"at": "q = (0, 1/2, 0)", "percent_of_zone": 6.2, "modes_as_cm-1_and_gruneisen_parameter": [[72, 1.6], [74, 1.7], [108, 2.0], [155, 2.0], [158, 2.0], [194, 1.99], [483, 1.74], [483, 1.78], [564, 1.67], [579, 1.76], [582, 1.69], [665, 1.86]]}, {"at": "q = (1/4, 1/4, 0)", "percent_of_zone": 6.2, "modes_as_cm-1_and_gruneisen_parameter": [[94, 1.7], [98, 2.0], [140, 2.1], [163, 2.0], [166, 2.0], [204, 1.83], [467, 1.89], [482, 1.76], [552, 1.86], [607, 1.48], [610, 1.58], [654, 1.9]]}, {"at": "q = (1/4, 3/4, 0)", "percent_of_zone": 6.2, "modes_as_cm-1_and_gruneisen_parameter": [[110, 1.7], [120, 2.1], [143, 1.9], [149, 2.0], [162, 2.5], [194, 2.01], [468, 1.87], [473, 1.81], [547, 1.85], [623, 1.46], [627, 1.53], [665, 1.85]]}, {"at": "q = (1/2, 0, 0)", "percent_of_zone": 6.2, "modes_as_cm-1_and_gruneisen_parameter": [[115, 2.3], [132, 2.4], [147, 2.3], [151, 2.1], [152, 2.2], [198, 1.89], [453, 1.94], [474, 1.77], [540, 1.89], [649, 1.48], [657, 1.35], [666, 1.85]]}, {"at": "q = (0, 1/2, 1/4)", "percent_of_zone": 12.5, "modes_as_cm-1_and_gruneisen_parameter": [[89, 2.0], [110, 2.0], [149, 2.1], [149, 2.3], [160, 2.2], [193, 2.02], [466, 1.85], [520, 1.66], [561, 1.7], [582, 1.77], [582, 1.67], [700, 1.72]]}, {"at": "q = (1/4, 1/4, 1/4)", "percent_of_zone": 12.5, "modes_as_cm-1_and_gruneisen_parameter": [[111, 1.6], [118, 2.0], [155, 2.5], [160, 2.3], [167, 1.8], [191, 1.82], [463, 1.9], [495, 1.7], [584, 1.82], [597, 1.64], [605, 1.55], [682, 1.74]]}, {"at": "q = (1/4, 3/4, 1/4)", "percent_of_zone": 12.5, "modes_as_cm-1_and_gruneisen_parameter": [[129, 2.0], [134, 1.7], [143, 2.1], [151, 2.3], [172, 2.26], [192, 1.9], [463, 1.86], [501, 1.66], [575, 1.83], [604, 1.59], [612, 1.52], [686, 1.74]]}, {"at": "q = (1/2, 0, 1/4)", "percent_of_zone": 12.5, "modes_as_cm-1_and_gruneisen_parameter": [[138, 2.1], [141, 1.9], [143, 2.2], [159, 2.2], [180, 1.9], [188, 1.86], [460, 1.9], [480, 1.73], [581, 1.83], [626, 1.55], [635, 1.42], [677, 1.76]]}, {"at": "q = (0, 1/2, 1/2)", "percent_of_zone": 6.2, "modes_as_cm-1_and_gruneisen_parameter": [[114, 2.6], [114, 2.6], [140, 2.3], [140, 2.3], [173, 2.26], [173, 2.26], [482, 1.79], [482, 1.79], [579, 1.63], [579, 1.63], [688, 1.6], [688, 1.6]]}, {"at": "q = (1/4, 1/4, 1/2)", "percent_of_zone": 6.2, "modes_as_cm-1_and_gruneisen_parameter": [[122, 2.4], [122, 2.4], [160, 2.0], [160, 2.0], [165, 2.3], [165, 2.3], [479, 1.8], [479, 1.8], [607, 1.57], [607, 1.57], [666, 1.69], [666, 1.69]]}, {"at": "q = (1/4, 3/4, 1/2)", "percent_of_zone": 6.2, "modes_as_cm-1_and_gruneisen_parameter": [[125, 2.2], [125, 2.2], [156, 2.1], [156, 2.1], [187, 1.96], [187, 1.96], [481, 1.76], [481, 1.76], [602, 1.58], [602, 1.58], [669, 1.66], [669, 1.66]]}, {"at": "q = (1/2, 0, 1/2)", "percent_of_zone": 6.2, "modes_as_cm-1_and_gruneisen_parameter": [[127, 2.0], [127, 2.0], [162, 2.5], [162, 2.5], [179, 1.73], [179, 1.73], [480, 1.75], [480, 1.75], [620, 1.54], [620, 1.54], [654, 1.73], [654, 1.73]]}]}, "measured": ["Measured on WB (I41/amd): bulk modulus 381 GPa (powder, radial X-ray diffraction in a diamond anvil cell to 36 GPa).", "Measured: density 16 g/cm³ (β).", "Measured: density 15.73 g/cm³ (orthorhombic high-temperature form).", "Measured on WB (I41/amd): heat capacity 33.52 J/(mol K) (298.16 K).", "Measured on WB (I41/amd): linear thermal expansion coefficient 6.9 10⁻⁶/K (ceramic).", "Measured on WB (I41/amd): linear thermal expansion coefficient 6.9 10⁻⁶/K (293 to 2478 K, approximate).", "Measured on BW (I41/amd): volume 10.27 Å³/atom (diffraction)."], "structure": {"cell": {"a": 3.161, "b": 8.456, "c": 3.096}, "sites": [["W", "4c", 0, 0.1446, 0.25], ["B", "4c", 0, 0.4387, 0.25]], "relaxed_in": "r²SCAN", "starting_structure": "a calculated one from the Materials Project"}, "ground_state": {"method": "r²SCAN", "program": "dft", "energy_above_hull_meV_per_atom": 15, "magnetic_order": "none"}, "notes_on_the_results": {"notes": ["The wavevectors were chosen by the learned potentials PET-OMAD and PET-MAD, which give 6.7 and 6.2 × 10⁻⁶/K for the mean coefficient at 300 K, on structures that the potentials relaxed and DFT didn't. In our tests such a set typically missed a denser one's mean coefficient by 1%, and one time in ten by 4%, and an axis by three times as much.", "No mode at these wavevectors has a negative Grüneisen parameter.", "In DFT the crystal has no imaginary mode at the wavevectors that were calculated for these numbers, near the volume that zero-point motion gives it. The electrons are smeared by 0.25 eV, which can hide an instability that comes from states near the Fermi level. The crystal is stable throughout the zone in the learned potentials PET-OMAD, PET-MAD and PET-OMat, on structures that the potentials relaxed and DFT didn't.", "A separate calculation of its harmonic spectrum, by frozen waves, found no imaginary mode at its own wavevectors.", "The remaining notes are on the crystal's structure and ground state.", "The crystal lies 15 meV per atom above another structure of this formula, a measured one (COD 9008954) in space group I4_1/amd."]}, "run_times": {"this_property": ["The learned potential PET-OMAD, relaxation, and quasi-harmonic phonons in supercells (4-atom unit cell): 92 s on 4 vCPUs (AMD EPYC).", "The learned potential PET-MAD, relaxation, and quasi-harmonic phonons in supercells (4-atom unit cell): 2.0 min on 4 vCPUs (AMD EPYC).", "The learned potential PET-OMat, relaxation, and quasi-harmonic phonons in supercells (4-atom unit cell): 90 s on 4 vCPUs (AMD EPYC).", "r²SCAN single point, 20 runs (4 atoms, 3,234 k-points): 16 to 19 s each on 4 vCPUs (AMD EPYC), summing to 5.7 min.", "r²SCAN single point, 258 runs (16 atoms): from 6 s to 21 s (both of those: 168 k-points) on 16 vCPUs (AMD EPYC), summing to 55 min.", "Together these used 15 vCPU-hours."]}}